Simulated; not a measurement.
{"formula": "BaCuMnTe3", "space_group": "Cmcm", "property": "plasma frequency and Fermi velocity", "method": {"name": "r²SCAN+rVV10", "program": "The DFT code and BoltzTraP2 26.3.1", "known_error": "In our tests on 28 metals, its plasma frequencies missed the measured ones by 13% in the median and were mostly too high, most of all in the magnets Fe and FeSn, at 1.7 and 2.6 times the measured."}, "notes": ["BoltzTraP2 interpolated the bands from 120 irreducible k-points. The sums over the Fermi surface are at 300 K, without spin–orbit coupling. The plasma frequency is Drude's, unscreened. All electrons are taken to have one mean free path λ, which isn't calculated. Correlations that make electrons heavier are left out.", "These are the figures of the magnetic order that is given, and can change much with that order.", "The remaining notes are on the crystal's structure and ground state.", "r²SCAN+rVV10 can give a metal moments that are too large, or that the real one lacks, and can choose the wrong order."], "structure": {"cell": {"a": 4.327, "b": 14.076, "c": 10.937}, "sites": [["Ba", "4c", 0, 0.2447, 0.25], ["Cu", "4c", 0, 0.5424, 0.25], ["Mn", "4a", 0, 0, 0], ["Te", "4c", 0, 0.9415, 0.25], ["Te", "8f", 0, 0.3669, 0.5421]], "relaxed_in": "r²SCAN+rVV10", "starting_structure": "a calculated one from the Alexandria database"}, "values": {"plasma_frequency_eV": 1.93, "rms_fermi_velocity_1e5_m_per_s": 2.88, "resistivity_times_mean_free_path_1e-16_ohm_m2": 40.0, "lowest_plasma_frequency_eV": 1.64, "highest_plasma_frequency_eV": 2.08, "resistivity_times_mean_free_path_along_best_axis_1e-16_ohm_m2": 34.6, "resistivity_times_mean_free_path_along_worst_axis_1e-16_ohm_m2": 51.9, "spin_polarisation_of_current_percent": 79}, "ground_state": {"method": "r²SCAN+rVV10", "program": "dft", "energy_above_hull_meV_per_atom": 55, "magnetic_order": "ferromagnetic"}, "notes_on_the_results": {"notes": ["The plasma frequency is 2.08 eV along b, 2.05 along a and 1.64 along c, with a root mean square of 1.93.", "The resistivity times λ is 34.6 × 10⁻¹⁶ Ω m² along a, 37.3 along b and 51.9 along c, with a harmonic mean of 40.0.", "The mean plasma frequency is 1.83 eV for the majority spin and 0.63 eV for the minority spin, which add in squares. In these sums the two spins have 0.43 and 0.05 states per eV and atom, with root-mean-square velocities of 2.88 and 2.82 × 10⁵ m/s. With one relaxation time, the current's spin polarisation is 79%, in favour of the majority spin."]}, "run_times": {"this_property": ["r²SCAN+rVV10 single point with band energies, 3 runs (12 atoms, 320 k-points, spin-polarised): from 42 s (bands at 66 k-points) to 70 s (bands at 320 k-points) on 16 vCPUs (AMD EPYC), summing to 2.9 min.", "BoltzTraP2, band interpolation and Boltzmann transport, 2 runs (12 atoms, 12 bands): 2 s (66 irreducible k-points) and 3 s (120 irreducible k-points) on 4 vCPUs (Intel Xeon).", "Together these used 47 vCPU-minutes."]}}